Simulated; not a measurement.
{"formula": "Cs2Ag2SrBr6", "space_group": "C2/m", "property": "relaxed structure and formation energy", "method": {"name": "r²SCAN+rVV10", "program": "dft"}, "notes": ["A learned potential took the relaxation's first steps, and DFT finished it. No distortion of lower symmetry was looked for, except any that an order of spins or orbitals brings, so the crystal may be unstable against one.", "The hull is built from a list of measured and predicted phases of these elements, in the same method. Most of those were relaxed by a learned potential and then loosely by DFT, which in a few left the potential's cell as it was.", "In our tests the cohesive energies of 22 transition metals missed by 0.4 eV per atom on average, and a compound carries its elements' errors in proportion.", "A label such as Br1 counts that element's sites, in the structure's order.", "The formation energy is relative to bcc Cs, fcc Ag, fcc Sr (ferromagnetic in r²SCAN+rVV10, unlike the real metal; the moments lower that metal by about 8 meV per Sr atom) and solid Br₂.", "Our list of phases has no other structure of this formula, so none was compared.", "r²SCAN+rVV10 puts Cu's and Ag's filled d levels too high, so such a compound's gap is typically 1 to 2 eV too narrow, and can close."], "values": {"formation_energy_eV_per_atom": -1.518, "energy_above_hull_meV_per_atom": 65, "cohesive_energy_eV_per_atom": 3.22, "band_gap_eV": 3.04, "gap_is_direct": false, "least_direct_gap_eV": 3.17, "density_g_per_cm3": 4.3, "volume_Å3_per_atom": 36.8, "magnetic_order": "none", "dimensions_of_bonding": 3, "is_polar": false, "nearest_neighbours_Å": {"Ag–Br": 2.56, "Sr–Br": 3.0, "Cs–Br": 3.62}, "neighbours": {"Cs": "8 Br at 3.62 to 4.26 Å and 1 Ag at 4.13 Å [2 more Br at 4.76 Å]", "Ag": "5 Br (1 at 2.56, 2 at 2.65 and 2 at 3.46 Å) and 1 Ag at 2.81 Å", "Sr": "6 Br (4 at 3.00 and 2 at 3.02 Å) [SrBr₆ octahedron, angles 84 to 96°]", "Br1": "1 Ag at 2.56 Å, 1 Sr at 3.02 Å and 4 Cs (1 at 3.63, 2 at 4.08 and 1 at 4.26 Å)", "Br2": "2 Ag at 2.65 and 3.46 Å, 1 Sr at 3.00 Å and 2 Cs at 3.62 and 3.69 Å"}, "lowest_mixture_of_other_formulas": [{"formula": "CsAgBr2", "space_group": "Cmcm", "share_of_atoms": 0.545, "formation_energy_eV_per_atom": -1.254, "structure_is_from": "the Materials Project"}, {"formula": "CsSr2Br5", "space_group": "P2_1/c", "share_of_atoms": 0.364, "formation_energy_eV_per_atom": -2.363, "structure_is_by_analogy": true}, {"formula": "AgBr", "space_group": "Fm-3m", "share_of_atoms": 0.091, "formation_energy_eV_per_atom": -0.436, "structure_is_from": "the Materials Project"}], "energy_above_that_mixture_meV_per_atom": 65}, "structure": {"cell": {"a": 14.897, "b": 7.906, "c": 7.883, "beta": 119.3}, "sites": [["Cs", "4i", 0.243, 0, 0.7044], ["Ag", "4i", 0.4258, 0, 0.302], ["Sr", "2a", 0, 0, 0], ["Br", "4i", 0.2294, 0, 0.1523], ["Br", "8j", 0.0513, 0.2559, 0.315]], "relaxed_in": "r²SCAN+rVV10", "before_relaxation": {"source": "a calculated one from the Alexandria database", "space_group": "C2/m", "cell": {"a": 14.627, "b": 8.283, "c": 8.461, "beta": 119.54}, "sites": [["Cs", "4i", 0.2335, 0, 0.7009], ["Ag", "4i", 0.4416, 0, 0.2931], ["Sr", "2a", 0, 0, 0], ["Br", "4i", 0.2363, 0, 0.1374], ["Br", "8j", 0.0531, 0.2443, 0.3052]]}}, "notes_on_the_results": {"notes": ["Through its 5 Br, Ag shares a face with 1 Ag, and corners with 5 Sr. Through its 6 Br, Sr shares corners with 10 Ag. That count leaves out Cs.", "No moments survive from a start with parallel spins.", "The band gap is indirect, from the zone-boundary point k = (0, 0, 0.5) to Γ. The least direct gap lies at Γ. Here k is in the reciprocal axes of the conventional cell."], "on_the_method": {"known_error": "On compounds with a large volume per atom in our tests, it missed measured formation enthalpies by 0.06 eV per atom and volumes by 1.7% on average. Its competing phases and elements may have used any of our builds. Put on one zero, their energies agreed within 0.13 meV per atom in nine of ten, but about one magnetic run in fifty ended in another state."}}, "run_times": {"relaxation_and_ground_state": ["The learned potential PET-MAD, first guess at the structure, which DFT may not use (11 atoms): 17 s on 4 vCPUs (AMD EPYC).", "r²SCAN+rVV10 single point (11 atoms, 3×3×3 k-mesh, spin-polarised): 22 s on 4 vCPUs (Intel Xeon).", "r²SCAN+rVV10 relaxation, 2 runs (11 atoms): 14 s (120 k-points, 2 steps) and 15 s (3×3×3 k-mesh, 7 steps) on 16 vCPUs (Intel Xeon).", "r²SCAN+rVV10 single point with band energies (11 atoms, 24 k-points, bands at 66 k-points): 9 s on 16 vCPUs (Intel Xeon).", "r²SCAN+rVV10 single point with band energies (11 atoms, 24 k-points, bands at 21 k-points): 18 s on 4 vCPUs (Intel Xeon).", "Together these used 14 vCPU-minutes."]}}